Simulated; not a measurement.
{"formula": "In6Ga5Sn", "space_group": "C2/m", "property": "Mössbauer parameters", "of": {"nucleus": "119Sn"}, "method": {"name": "r²SCAN", "program": "dft", "known_error": "In our tests its isomer shifts missed 27 measured ones by 0.12 mm/s on average, and its splittings were typically a quarter off, and too large for tin(II)."}, "notes": ["The parameters are for atoms at rest. Velocities are for the γ ray of 23.87 keV. The splitting has the sign of eQVzz, for the excited level's tabulated quadrupole moment Q of −132 mb (Stone, IAEA, INDC(NDS)-0833, 2021).", "The isomer shift is against CaSnO₃ or SnO₂, from the density at the nucleus by a straight line that is fitted to the measured shifts of 27 sites. How well it ranks similar crystals hasn't been tested.", "Spin–orbit coupling is left out, which can move the gradients at and beside In and Sn. In our tests it moved some heavy elements' by next to nothing, and Bi's in Bi₂Se₃ by over half.", "The remaining notes are on the crystal's structure and ground state.", "r²SCAN puts grey tin, the reference for Sn, about 0.1 eV per atom too far below white tin, the metal (against the real difference in Mehl et al., arXiv:2010.07168). So a metal's formation energy can be about 0.1 eV too high for each Sn atom, as our fit to measured intermetallics also finds, with a wide scatter. That changes its energy above the hull only where elemental Sn is a competing phase."], "values": {"sites": {"Sn": {"isomer_shift_mm_per_s": 2.63, "quadrupole_splitting_mm_per_s": 0.97, "Vzz_1e21_V_per_m2": -11.3, "asymmetry": 0.51, "Vzz_axis": "at 33° to its shortest bond (to In)"}}}, "structure": {"cell": {"a": 6.486, "b": 10.788, "c": 8.28, "beta": 103.45}, "sites": [["In", "4i", 0.1943, 0, 0.7208], ["In", "8j", 0.2243, 0.1818, 0.2221], ["Ga", "2a", 0, 0, 0], ["Ga", "4g", 0, 0.3759, 0], ["Ga", "4h", 0, 0.2032, 0.5], ["Sn", "2d", 0, 0.5, 0.5]], "relaxed_in": "r²SCAN", "starting_structure": "a calculated one from the Alexandria database"}, "ground_state": {"method": "r²SCAN", "program": "dft", "energy_above_hull_meV_per_atom": 76, "magnetic_order": "none"}, "notes_on_the_results": {"notes": ["By Löwdin's projections, Sn's valence shell holds 1.50 s and 2.32 p electrons, of which the p orbital along the axis of Vzz holds 0.86 electrons, and the two across it 0.73 each on average. These counts move charge from anions to cations, so they compare only between sites with like neighbours, and to about 0.03 electron. In our tests an imbalance of under 0.2 electron followed the gradient poorly. In a few test crystals an s electron was worth about +3.6 mm/s of shift, and a p electron −0.4."]}, "run_times": {"this_property": ["r²SCAN single point with electric field gradients, 2 runs (12 atoms): 15 s (360 k-points) and 25 s (700 k-points) on 16 vCPUs (AMD EPYC).", "r²SCAN single point (12 atoms, 360 k-points): 21 s on 16 vCPUs (AMD EPYC).", "Together these used 16 vCPU-minutes."]}}